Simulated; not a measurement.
{"material": "amorphous C₅₇Si₁₇N₁₄H₁₂ at 3.048 g/cm³", "family": "covalent amorphous films", "design": {"base": "C", "second": "H", "second_percent": 12, "third": "Si", "third_percent": 17, "fourth": "N", "fourth_percent": 14, "packing": 103}, "nominal_atomic_percent": {"C": 57.0, "H": 12.0, "N": 14.0, "Si": 17.0}, "method": "One cell of this glass, which learned potentials quenched from the melt and DFT then relaxed. One cell's values scatter about the glass's. Springs hindered gas molecules from forming while it was hot, and where there is Si they also hinder any O from bonding to C or H. The density is an input. So fast a quench leaves far more dangling bonds than a real film has, and the composition may really crystallise or unmix. VASP then calculated the cells in r²SCAN+rVV10 at one k-point, without spin. A cell counts as relaxed if no force is over 0.15 eV/Å. A learned potential proposes how the ions follow a strain or a field, and directions in which it slides are pinned. That can leave one cell's modulus a fifth too high. The moduli are Voigt's averages, an upper bound. Neighbours are counted within 0.4 Å of the sum of their covalent radii but not across four-membered rings, and their means are over the atoms other than hydrogen. The mean bond length averages each kind of bond's median, and leaves out bonds to hydrogen. The formation energy is from the elements' crystals and molecules, whose runs had their own cutoff and k-meshes, with no correction. The electrons' responses are plain r²SCAN's. The spectrum is of independent electrons on a finer mesh, with the empty bands raised by HSE06's shift. The index is at 633 nm, from ε∞ in a finite field, with that spectrum's dispersion. A defect's absorption can pull a cell's index below √ε∞.", "check_against_measurements": {"summary": "Against measurements on deposited films, at their measured densities, this method's mean error, and its root-mean-square error in a change, were: Young's modulus 15% high and 31% (9 cases, and 4 with no value); index 31% high and 76% (10 cases, and 7 with no value); dielectric constant κ 4% low and 23% (13 cases, and 1 with no value). Over amorphous materials of all sorts, they were 1% high and 2% for 50 bond lengths, and 1% high and 13% for 53 coordination numbers. The index did no better than predicting no change. No formation energy or thermal conductivity was compared.", "properties": {"Young's modulus": {"bar": "missed, with an error in a change of 31%, against a bar of 22% and 143% for predicting no change", "least_change_taken_as_resolved": "37%"}, "dielectric constant κ": {"bar": "missed, with an error in a change of 23%, against a bar of 15% and 40% for predicting no change", "least_change_taken_as_resolved": "27%"}, "mean bond length": {"bar": "missed, with an error in a change of 2.7% among films, against a bar of 2% and 22% for predicting no change", "least_change_taken_as_resolved": "4%"}, "mean coordination number": {"bar": "missed, with an error in a change of 13% (15% among films), against a bar of 10% and 69% for predicting no change", "least_change_taken_as_resolved": "17%"}}, "failed": {"refractive index": "an error in a change of 76%, against a bar of 3.5% and 18% for predicting no change"}}, "caution": "Some of these results are doubtful; see the notes after them.", "atoms_in_the_cell": {"C": 61, "H": 13, "N": 15, "Si": 18}, "density_g_per_cm3": 3.048, "youngs_modulus_gpa": 348.53, "mean_coordination": 3.628, "mean_bond_length_angstrom": 1.628, "formation_energy_ev_per_atom": 0.158, "pressure_gpa": 22.054, "bulk_modulus_gpa": 256.074, "shear_modulus_gpa": 136.876, "hse06_gap_between_levels_at_gamma_ev": 0.324, "failures": ["It gave no response to a field. Its gap in r²SCAN is under 0.25 eV, which is too narrow for a finite field."], "structure_from_the_learned_potential": {"cubic_cell_side_angstrom": 9.268, "positions_angstrom": {"C": [[7.942, 2.601, 8.931], [5.944, 2.931, 0.778], [6.307, 0.296, 7.045], [0.46, 0.628, 7.686], [6.506, 2.3, 4.064], [2.772, 1.944, 7.123], [5.482, 7.365, 2.477], [8.0, 2.1, 2.021], [6.782, 1.683, 1.286], [1.259, 1.023, 2.409], [2.589, 4.496, 0.135], [7.392, 1.186, 9.26], [3.619, 0.804, 1.527], [6.331, 0.722, 8.39], [8.436, 9.029, 2.94], [5.003, 9.119, 6.764], [8.756, 0.294, 6.459], [7.917, 8.429, 1.59], [3.918, 3.883, 9.072], [2.008, 1.224, 5.975], [0.623, 3.338, 1.063], [9.134, 2.175, 3.796], [9.208, 7.941, 3.71], [6.188, 6.517, 6.516], [6.479, 8.517, 2.279], [2.202, 0.456, 3.524], [8.674, 2.847, 0.94], [2.631, 1.201, 4.743], [2.86, 0.491, 7.874], [3.52, 0.209, 2.85], [6.618, 3.268, 8.869], [1.266, 3.777, 9.072], [4.818, 0.69, 1.018], [5.953, 2.72, 5.264], [5.959, 1.04, 3.425], [2.941, 3.728, 3.171], [7.761, 2.791, 3.375], [5.984, 3.541, 7.692], [5.961, 7.473, 5.413], [5.106, 0.568, 8.919], [6.997, 9.082, 3.618], [8.431, 7.678, 4.967], [7.111, 8.427, 5.005], [8.296, 0.076, 0.39], [1.443, 8.108, 6.09], [6.656, 3.427, 6.374], [9.075, 1.082, 2.751], [0.159, 9.204, 8.964], [4.572, 0.818, 3.742], [4.528, 3.787, 7.685], [4.594, 3.397, 0.913], [4.217, 9.177, 7.961], [4.105, 3.967, 2.241], [3.957, 1.544, 4.702], [4.634, 2.323, 5.65], [1.745, 0.062, 6.944], [5.961, 0.664, 1.928], [3.963, 2.716, 6.785], [9.16, 8.096, 6.205], [7.329, 0.117, 6.19], [4.755, 8.331, 5.608]], "H": [[6.766, 6.639, 8.603], [0.57, 4.501, 8.618], [8.209, 6.643, 4.978], [7.618, 2.956, 6.515], [2.448, 0.531, 8.871], [2.569, 4.396, 1.215], [3.371, 3.032, 3.903], [4.717, 8.984, 4.713], [3.812, 7.817, 5.643], [1.436, 0.454, 1.515], [2.792, 1.139, 0.956], [8.477, 2.752, 8.015], [0.898, 8.489, 0.021]], "N": [[7.792, 6.784, 8.718], [2.46, 6.806, 3.472], [1.074, 6.529, 8.111], [3.034, 7.432, 0.748], [8.673, 5.38, 6.5], [5.362, 6.278, 9.144], [0.661, 6.268, 1.368], [4.764, 5.038, 2.509], [6.912, 5.273, 4.263], [4.406, 5.41, 5.064], [7.421, 5.432, 1.708], [3.529, 6.557, 7.448], [0.348, 3.101, 6.312], [1.975, 5.233, 5.695], [0.233, 4.922, 3.757]], "Si": [[7.122, 5.151, 5.941], [2.052, 6.554, 6.771], [8.802, 6.77, 7.46], [5.786, 5.907, 1.412], [2.963, 5.229, 4.316], [8.32, 6.7, 1.005], [0.729, 6.396, 3.011], [5.55, 6.224, 4.049], [1.925, 6.229, 0.238], [1.646, 8.213, 4.31], [3.669, 7.687, 2.306], [0.253, 1.672, 5.457], [4.69, 5.553, 6.793], [1.336, 2.879, 2.685], [4.212, 7.394, 8.733], [7.87, 4.595, 3.129], [1.167, 2.522, 7.729], [0.462, 4.59, 5.516]]}}, "structure_relaxed_by_dft": {"cubic_cell_side_angstrom": 9.268, "positions_angstrom": {"C": [[7.953, 2.578, 8.929], [5.967, 2.946, 0.808], [6.307, 0.329, 7.03], [0.451, 0.633, 7.674], [6.51, 2.304, 4.052], [2.771, 1.945, 7.121], [5.463, 7.366, 2.471], [8.017, 2.086, 2.018], [6.793, 1.671, 1.283], [1.246, 1.008, 2.404], [2.594, 4.483, 0.143], [7.392, 1.176, 9.243], [3.606, 0.862, 1.515], [6.322, 0.755, 8.366], [8.421, 9.021, 2.933], [5.004, 9.144, 6.743], [8.754, 0.268, 6.472], [7.916, 8.429, 1.583], [3.916, 3.855, 9.08], [2.053, 1.207, 5.985], [0.613, 3.352, 1.047], [9.133, 2.168, 3.789], [9.189, 7.928, 3.698], [6.239, 6.599, 6.579], [6.469, 8.516, 2.268], [2.201, 0.474, 3.527], [8.673, 2.842, 0.934], [2.646, 1.184, 4.749], [2.854, 0.492, 7.876], [3.502, 0.23, 2.829], [6.634, 3.272, 8.88], [1.26, 3.796, 9.065], [4.81, 0.711, 1.003], [5.972, 2.711, 5.265], [5.961, 1.048, 3.412], [2.925, 3.74, 3.167], [7.767, 2.781, 3.364], [6.0, 3.493, 7.698], [5.962, 7.491, 5.366], [5.093, 0.595, 8.906], [6.985, 9.093, 3.619], [8.419, 7.682, 4.964], [7.106, 8.45, 5.0], [8.285, 0.053, 0.375], [1.431, 8.098, 6.102], [6.666, 3.409, 6.381], [9.063, 1.072, 2.735], [0.158, 9.197, 8.956], [4.551, 0.872, 3.687], [4.543, 3.74, 7.704], [4.595, 3.384, 0.924], [4.218, 9.195, 7.944], [4.102, 3.959, 2.242], [3.96, 1.575, 4.674], [4.647, 2.32, 5.648], [1.74, 0.061, 6.936], [5.962, 0.66, 1.911], [3.96, 2.731, 6.783], [9.155, 8.092, 6.202], [7.332, 0.166, 6.162], [4.741, 8.323, 5.601]], "H": [[6.775, 6.538, 8.649], [0.575, 4.523, 8.599], [8.191, 6.647, 4.969], [7.652, 2.978, 6.495], [2.456, 0.499, 8.882], [2.587, 4.404, 1.227], [3.32, 3.047, 3.919], [4.623, 8.904, 4.686], [3.828, 7.756, 5.714], [1.44, 0.41, 1.525], [2.784, 1.222, 0.944], [8.468, 2.76, 7.998], [0.906, 8.484, 0.004]], "N": [[7.792, 6.709, 8.76], [2.462, 6.8, 3.463], [1.04, 6.521, 8.106], [3.021, 7.462, 0.733], [8.673, 5.354, 6.508], [5.328, 6.214, 9.168], [0.688, 6.272, 1.379], [4.799, 5.007, 2.549], [6.909, 5.27, 4.285], [4.4, 5.456, 5.092], [7.43, 5.436, 1.732], [3.516, 6.531, 7.482], [0.361, 3.077, 6.286], [1.973, 5.23, 5.689], [0.23, 4.911, 3.769]], "Si": [[7.099, 5.175, 5.971], [2.043, 6.535, 6.786], [8.73, 6.764, 7.451], [5.788, 5.895, 1.44], [2.979, 5.236, 4.318], [8.342, 6.692, 1.032], [0.733, 6.379, 3.023], [5.553, 6.257, 4.061], [1.932, 6.23, 0.216], [1.628, 8.216, 4.309], [3.66, 7.695, 2.3], [0.238, 1.643, 5.438], [4.744, 5.601, 6.815], [1.33, 2.884, 2.66], [4.234, 7.388, 8.742], [7.863, 4.601, 3.144], [1.154, 2.526, 7.733], [0.461, 4.58, 5.515]]}}, "notes_on_the_results": {"known_limit": "A later test found that the cells of amorphous C₅₇Si₁₇N₁₄H₁₂ at 3.048 g/cm³ (a packing of 103) have partly unmixed. On average, C is 76% of the atoms in a cell's richer half and 32% in the other, where a random mix would give about 65% and 49%. The means over the cells may therefore depend on their size, and needn't be a uniform film's. "}, "run_times": ["melt and quenches on learned NEPs in LAMMPS, and an anneal on PET-MAD-S 1.6, 6 runs (107 to 109 atoms): 6,045 to 7,665 s each on 4 vCPUs (AMD EPYC).", "r²SCAN+rVV10 relaxation in VASP, 6 runs (107 to 109 atoms): 328 to 674 s each on 16 vCPUs (AMD EPYC).", "r²SCAN response to a field in VASP, with no result, 2 runs: 92 to 1,796 s each on 16 vCPUs (AMD EPYC).", "r²SCAN+rVV10 elastic constants in VASP, 6 runs (107 to 109 atoms): 489 to 1,489 s each on 16 vCPUs (AMD EPYC).", "HSE06 levels in VASP, 4 runs (107 to 109 atoms): 68 to 360 s each on 16 vCPUs (AMD EPYC).", "r²SCAN optical spectrum in VASP, 4 runs (107 to 109 atoms): 297 to 454 s each on 16 vCPUs (AMD EPYC).", "r²SCAN response to a field in VASP, 2 runs (107 to 109 atoms): 914 to 1,004 s each on 16 vCPUs (AMD EPYC).", "r²SCAN+rVV10 force constants in VASP, 2 runs (107 to 109 atoms): 511 to 586 s each on 16 vCPUs (AMD EPYC)."]}